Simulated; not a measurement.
{"formula": "LaPdBeN", "space_group": "P4/nmm", "property": "Bader charges", "method": {"name": "r²SCAN, with Bader's analysis of the density", "program": "our DFT code", "known_error": "In our tests on over 100 crystals, our DFT code's and VASP's mean charges of an element differed by 0.01 e in the median, and by about 0.3 e at most, in perchlorates, where our DFT code's match a calculation with all the electrons."}, "notes": ["A Bader charge is not an oxidation state: in a salt it's usually smaller, and in an alloy it also counts how the atoms share the space.", "Our own script averages the atoms' charges, and gives any maximum of the density on a bond between two like atoms of a non-metal or metalloid to those atoms.", "Electrons between the atoms, as in an electride, count as an atom's unless the density has a maximum there."], "values": {"mean_charges_e": {"La": 1.8, "Pd": -1.33, "Be": 1.57, "N": -2.03}, "mean_basin_volumes_Å3": {"La": 19.9, "Pd": 21.9, "Be": 2.1, "N": 17.0}}, "structure": {"origin_choice": 2, "cell": {"a": 3.894, "c": 8.041}, "sites": [["La", "2c", 0.25, 0.25, 0.3396], ["Pd", "2a", 0.75, 0.25, 0], ["Be", "2c", 0.25, 0.25, 0.8409], ["N", "2c", 0.25, 0.25, 0.6416]], "relaxed_in": "r²SCAN", "starting_structure": "a calculated one from the Alexandria database"}, "ground_state": {"method": "r²SCAN", "program": "our DFT code", "energy_above_hull_meV_per_atom": 0, "magnetic_order": "none"}, "run_times": {"this_property": ["Our DFT code, r²SCAN single point with Bader charges (8 atoms, 810 k-points): 30 s on 4 vCPUs (Intel Xeon)."]}}